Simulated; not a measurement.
{"formula": "Sr2HfZrO6", "space_group": "Fm-3m", "property": "large polarons", "method": {"name": "r²SCAN, by Fröhlich's model and Feynman's solution of it, from the band masses, the Born charges and the vibrations at Γ", "program": "dft", "known_error": "In our tests on six simple semiconductors and halides, the electrons' coupling lay within 20% of the value that follows from measurements in five (listed by Devreese, arXiv:cond-mat/0004497) and was half of it in CuCl (whose measured phonon we took from memory), and holes, edges of d or f bands and compounds of Pb, Bi or Po weren't tested."}, "notes": ["Spin–orbit coupling is left out. Where an edge is made of the levels of Hf, other than s levels, it can change that carrier's mass severalfold, and the other values change with the mass.", "Masses are in electron masses, at the polar phonons' energy from each band edge, and α is the Fröhlich coupling. The model leaves out short-range forces, which can trap a carrier whatever its α.", "The remaining notes are on the crystal's structure and ground state.", "The gap in r²SCAN is typically 20 to 30% too narrow, by our tests."], "caution": "Some of these results are doubtful; see the notes after them.", "values": {"electron_frohlich_coupling": null, "electron_polaron_binding_meV": null, "electron_polaron_mass_m_e": null, "hole_frohlich_coupling": null, "hole_polaron_binding_meV": null, "hole_polaron_mass_m_e": null, "mean_longitudinal_polar_phonon_meV": null}, "structure": {"cell": {"a": 8.265}, "sites": [["Sr", "8c", 0.25, 0.25, 0.25], ["Hf", "4a", 0, 0, 0], ["Zr", "4b", 0.5, 0.5, 0.5], ["O", "24e", 0.2491, 0, 0]], "relaxed_in": "r²SCAN", "starting_structure": "a calculated one from the Materials Project"}, "ground_state": {"method": "r²SCAN", "program": "dft", "energy_above_hull_meV_per_atom": 45, "magnetic_order": "none"}, "notes_on_the_results": {"notes": ["A vibration at Γ is imaginary, at 174i cm⁻¹, so the crystal would distort. That vibration's kinetic energy is 100% O.", "ε∞ is 4.14. What follows is for the undistorted crystal, and leaves out any vibration that stays imaginary with the long wave's own field. By the others, 1/ε∞ − 1/ε₀, as a mean over directions, is 0.247, which is over 1/ε∞, as it can be only in an unstable crystal. The longitudinal polar modes that screen most lie between 15 and 95 meV. One mean stands for them only roughly. Of all this, only ε∞ counts as a value.", "Electrons, at Γ: the conductivity mass is 0.55, and α uses ⟨√m⟩² = 0.59, over 3 bands. Summed over the polar modes, α is 3.07, and with a mean phonon of 57 meV the length √(ħ/2mω) is 10.7 Å. The polaron is bound by 182 meV, and its mass is 1.1. The bands' mixing, which is left out, would make the polaron heavier. By direction and band, the masses run from about 0.37 to 2.0 or more, so one mass stands for them only roughly. None of these numbers for the electrons counts as a value, since the crystal would distort.", "Holes, at Γ: the conductivity mass is 1.9, and α uses ⟨√m⟩² = 1.8, over 3 bands. Summed over the polar modes, α is 5.44, and with a mean phonon of 57 meV the length √(ħ/2mω) is 6.0 Å. The polaron is bound by 336 meV, and its mass is 11. With the band's anisotropy, the coupling is taken to add to the polaron's mass as α = 5.68 would in a round band. The bands' mixing, which is left out, would make the polaron heavier. By direction and band, the masses run from about 0.91 to 12 or more, so one mass stands for them only roughly. The polaron's mass is unsure, since at so strong a coupling it rises steeply with any error in α, and the carrier may trap itself. None of these numbers for the holes counts as a value, since the crystal would distort.", "The remaining notes are on the crystal's structure and ground state.", "Another structure of this formula, one from our own calculations in space group P2_1/c, lies 45 meV per atom below the crystal."]}, "run_times": {"this_property": ["r²SCAN DFPT Γ-point phonons, permittivity and Born charges with their ground state (10 atoms, 4×4×4 k-mesh, further k-points of its own for the field's response): 67 s on 4 vCPUs (Intel Xeon).", "r²SCAN single point with band energies (10 atoms, 4×4×4 k-mesh, bands at 49 k-points): 14 s on 4 vCPUs (Intel Xeon).", "Together these used 5.4 vCPU-minutes."]}}